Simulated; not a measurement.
{"formula": "ZnFeO(BO3)", "space_group": "Pmc2_1", "property": "effective masses", "method": {"name": "r²SCAN+U without spin–orbit coupling or phonons, as the bare bands' conductivity masses, averaged over each edge's carriers at 300 K", "program": "The DFT code and BoltzTraP2 26.3.1"}, "notes": ["A carrier's mass is the harmonic mean over directions.", "The distance to the next band is the least at one k-point, among the states within 0.1 eV of the edge.", "The moments are held in their order, which a real crystal may have lost at 300 K. Another order, even of nearly the same energy, can halve or double a heavy mass.", "Values are capped at 50 mₑ. A heavier mass is only rough, and the interpolation's noise can make it far too light.", "These masses can depend strongly on the U, and with the same U two codes differed by a quarter in one of our tests. Real carriers in such a crystal may hop as small polarons, which are left out.", "The remaining notes are on the crystal's structure and ground state.", "In our tests on oxides, the gap in r²SCAN with a U missed measured ones by 0.5 eV on average, and was about as often too wide as too narrow.", "r²SCAN+U can choose the wrong magnetic order, or give one to a crystal that really has none."], "caution": "Some of these results are doubtful; see the notes after them.", "structure": {"cell": {"a": 3.133, "b": 9.369, "c": 9.255}, "sites": [["Zn", "2a", 0, 0.0572, 0], ["Zn", "2a", 0, 0.316, 0.484], ["Fe", "2b", 0.5, 0.1767, 0.717], ["Fe", "2b", 0.5, 0.4448, 0.2049], ["B", "2a", 0, 0.3733, 0.9355], ["B", "2b", 0.5, 0.1301, 0.2621], ["O", "2a", 0, 0.1324, 0.6008], ["O", "2a", 0, 0.2437, 0.8686], ["O", "2a", 0, 0.3841, 0.0845], ["O", "2a", 0, 0.4995, 0.8561], ["O", "2b", 0.5, 0.0036, 0.3414], ["O", "2b", 0.5, 0.1272, 0.1164], ["O", "2b", 0.5, 0.2619, 0.3333], ["O", "2b", 0.5, 0.3692, 0.6265]], "relaxed_in": "r²SCAN+U (U = 2.5 eV on Fe)", "starting_structure": "a calculated one from the Alexandria database"}, "values": {"electron_mass_mₑ": 41, "electron_masses_by_direction_mₑ": {"along a": 20, "along c": 49, "along b": "over 50"}, "electron_density_of_states_mass_mₑ": 16, "effective_density_of_conduction_states_at_300_K_per_cm3": 1.6e+21, "distance_to_the_next_conduction_band_of_its_spin_eV": 0.0, "hole_mass_mₑ": 8.2, "hole_masses_by_direction_mₑ": {"along b": 5.8, "along a": 9.5, "along c": 11}, "hole_density_of_states_mass_mₑ": 10, "effective_density_of_valence_states_at_300_K_per_cm3": 8.4e+20, "distance_to_the_next_valence_band_of_its_spin_eV": 0.0}, "ground_state": {"method": "r²SCAN+U", "program": "dft", "energy_above_hull_meV_per_atom": 43, "magnetic_order": "antiferromagnetic"}, "notes_on_the_results": {"notes": ["Electrons: 19.7 mₑ along a, 48.8 along c and 740 along b, with a harmonic mean of 41.3. Their density-of-states mass, with all bands and valleys, is 16.0 mₑ. At the edge's own wavevector, the next band of its spin lies 0.05 eV higher. Among the states within 0.1 eV of the edge, that vertical distance falls to zero.", "The magnetic cell is twice as large as the crystal's primitive cell. That folds the bands, so the next band can be the same one, brought from another wavevector."], "on_the_method": {"known_error": "We have no test on magnets or on bands as narrow as its electrons' and holes', whose masses depend strongly on the functional and the U, and whose real carriers often hop as small polarons."}}, "run_times": {"this_property": ["r²SCAN+U single point with band energies, 8 runs (56 atoms, 72 k-points, spin-polarised): from 37 s (bands at 1 k-point) to 4.8 min (bands at 160 k-points) on 16 vCPUs (AMD EPYC), summing to 24 min.", "BoltzTraP2, band interpolation and Boltzmann transport (56 atoms, 36 bands, 220 irreducible k-points): 11 s on 4 vCPUs (AMD EPYC).", "Together these used 6.5 vCPU-hours."]}}